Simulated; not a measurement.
{"fragment": "CH3CHI", "formula": "C2H4I", "covered_by": "(Cp)*, 4 in the cell, or 2.3 a nm²", "abbreviations": {"Cp": "cyclopentadienyl, C5H5"}, "face": "Mo(110)", "about": "Part of a network of reactions for the thermal atomic layer deposition of Mo on itself. The slab was cut from the crystal at rev-vdW-DF2's lattice (a = 3.149 Å), and is 6.7 Å thick, with its lowest 50% of atoms held. In rev-vdW-DF2's tests of this slab with Cl, CO and an adatom, a finer k-mesh than the energies' moved an energy of adsorption by up to 0.03 eV (1.5%), a wider cell (where the site was the same) by 0.02 eV (0.8%), and more held layers by 0.02 eV (0.9%), where the percentages are of those energies' mean size. ", "method": "Plane-wave PAW DFT in our DFT code. rev-vdW-DF2 made the structures and vibrations, from starts that learned potentials proposed, and r²SCAN+rVV10, optB88-vdW and RPBE are single points on those structures. optB88-vdW is close kin to rev-vdW-DF2, so their agreement shows little. RPBE has no dispersion, so it binds large fragments too weakly, to the slab and to each other. A star marks what is adsorbed. Energies are electronic, with no zero-point energy unless they say so. PET-MAD ran with D3 dispersion. The slab is Mo100, with its lowest 50 atoms held, in a cell of 1.75 nm² by 25 Å, with a dipole correction. Its k-mesh is 2×2 shifted for structures and 3×3 for energies, which are extrapolated from a Gaussian smearing of 0.2 eV. Each energy had a search for lower electronic states. rev-vdW-DF2's also tested for a magnet, and the other methods have spin only where it found one. In a bond or a structure the slab's atoms are marked (s) and the layer's (l), and z is from the slab's highest atom under the layer alone. Atoms count as bonded within 1.22 times the sum of their covalent radii plus 0.1 Å, and hollows of different stacking aren't told apart. The layer's copies are spectators, and whatever the equation names is added to them. Every structure has that same count, which stay whole on the slab but are arranged anew, and its energy is taken against the layer alone, as its own search arranged it, which needn't be the lowest way. What is added can squeeze the spectators into the rest of a small cell, which can cost more than on a wide face at this coverage. Only a metal atom that is added, bare or in a complex, may bond to spectators, and not if one of its ligands is their like. Any other bond to one counts as another species, and so as another step. Whether such a layer would form, or last at a process's temperature, isn't tested here.", "the_layer_alone_in_rev-vdW-DF2": {"copies_by_their_bonds": {"C to 1 Mo; C to 2 Mo (×4)": 4}}, "known_errors": ["Against 9 binding energies of H, O and small molecules on Ru, Rh and Ir, derived from measurements, the mean absolute error was 0.33 eV (29% of the mean size) in rev-vdW-DF2, 0.49 (43%) in r²SCAN+rVV10, 0.33 (29%) in optB88-vdW and 0.29 (25%) in RPBE. In rev-vdW-DF2, all of them were too strong. RPBE's error is mostly that of NH₃ and two alkanes, which it binds too weakly or not at all. In rev-vdW-DF2, 7 differences between them of over 0.2 eV (0.61 on average) were 25% off, and 100% had the right sign. So rev-vdW-DF2 missed our pass mark (0.2 eV and 25%, with differences under 50% off and 85% right in sign). Trends between faces are barely tested. No measured case had a halogen, a precursor or a large ligand, or was on Mo or a compound.", "That check is of clean faces. Among spectators only two values were checked, water's binding among O on Ru and CO's barrier to burning among O on Rh (with 0.44 of a layer, against the measured 0.5), and the mean absolute error was 0.18 eV (20% of the mean size) in rev-vdW-DF2, 0.33 (37%) in r²SCAN+rVV10, 0.18 (21%) in optB88-vdW and 0.27 (30%) in RPBE. These are too few for a pass.", "A lower arrangement may exist. A fragment that is no step's reactant has seldom had such a start.", "Of 161 random states and tops on covered faces, a search twice as long from another seed found one lower by over 0.1 eV for 29 (18%), by 1.12 eV at most, and only a higher one for 25. It found one for 1 of the 2 that had none.", "In 14 random cases with no spin in the narrower cells, VASP's r²SCAN+rVV10 gave the saddles' heights over their two ends within 0.008 eV of this program's on average (1.0% of their mean size), and 0.04 eV at worst."], "search": "The learned potential PET-MAD relaxed 56 starts, and then 48 changes to the lowest. Some were set aside, as it broke up (47 starts); a spectator broke up (5 starts); it bonded to a spectator (1 start). Another learned potential relaxed the lowest again. DFT relaxed 4 of the proposed structures.", "outcome": "No minimum was found in which it and the layer both stay whole, with no bond between them that would count as another species. In rev-vdW-DF2 the lowest of the starts that broke gave CH3CH* + I*.", "run_times": ["a search for a fragment's layers with the learned potential PET-MAD (190 atoms): 2,971 s on 16 vCPUs (AMD EPYC).", "anneals by molecular dynamics, and relaxations with a learned potential, and not DFT (140 atoms): 164 s on one shared H100.", "relaxations with a learned potential, and not DFT, 2 runs (140 to 147 atoms): 1 to 4 s each on one shared H100.", "rev-vdW-DF2 relaxation of a slab in our DFT code, 8 runs (140 to 147 atoms): 162 to 998 s each on 16 vCPUs (AMD EPYC, Intel Xeon).", "rev-vdW-DF2 single point on a slab in our DFT code, with a search for lower electronic states, 2 runs (140 atoms): 88 to 511 s each on 16 vCPUs (AMD EPYC).", "a search for a fragment's poses with the learned potential PET-MAD (107 atoms): 420 s on 16 vCPUs (AMD EPYC).", "a search for a fragment's poses among spectators with the learned potential PET-MAD (147 atoms): 791 s on 16 vCPUs (AMD EPYC).", "r²SCAN+rVV10 single point on a slab in our DFT code, with a search for lower electronic states (140 atoms): 330 s on 16 vCPUs (AMD EPYC).", "optB88-vdW single point on a slab in our DFT code, with a search for lower electronic states (140 atoms): 108 s on 16 vCPUs (AMD EPYC).", "RPBE single point on a slab in our DFT code, with a search for lower electronic states (140 atoms): 78 s on 16 vCPUs (AMD EPYC)."]}